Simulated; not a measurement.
{"formula": "InAlAs2", "space_group": "P-4m2", "property": "point defect", "of": {"defect": "Fe on In's site"}, "method": {"name": "HSE06 supercell at one k-point, with the atoms held where r²SCAN+rVV10 left them after a search in PBEsol, and corrected for its size", "program": "VASP 6.6.1, with our DFT code for the band gap and the permittivities, and pydefect 0.10.1 for the correction", "known_error": "Twelve levels of V to Ni in five semiconductors, none an oxide or halide, lay 0.2 eV too near the valence band on average and up to 0.75."}, "notes": ["Charges from +3 to −3 were calculated, in a supercell of 48 atoms whose images lie 11.0 Å apart. There, at one mean-value k-point, away from Γ, VASP relaxed 33 defect structures with PBEsol, and then, with r²SCAN+rVV10, the best at each charge that the defect held. A relaxation stops, often at its first step in the second functional, once it is predicted to gain under 4 meV more in the first or 8 meV in the second, and that gain is counted. One that runs out of steps may have up to 50 meV left. The size correction (after Kumagai and Oba) uses a static permittivity of 12.1 to 12.3 by axis.", "VASP then ran HSE06 on four of the defect's structures and on the perfect cell, with the atoms held. Those are the states that were stable in r²SCAN or might become so, with any other spin that lay lowest in PBEsol but that neither of the two could hold, and the hybrid hasn't tested any other charge. The valence-band top is the perfect cell's highest level, moved by r²SCAN's step from its k-point to the true top, and the gap of 1.5 eV is HSE06's by our DFT code.", "Where Fe has a partly filled d or f shell, its levels are less sure, since its structures and spins come from semilocal functionals, and a hybrid too can misplace such a shell.", "Only the nearest neighbours are listed, so longer bonds may be left out.", "The remaining notes are on the crystal's structure and ground state.", "The gap in r²SCAN+rVV10 is typically 20 to 30% too narrow, by our tests."], "caution": "The crystal's structure or ground state is in some doubt; see the notes after the results.", "structure": {"cell": {"a": 4.144, "c": 5.875}, "sites": [["In", "1a", 0, 0, 0], ["Al", "1c", 0.5, 0.5, 0.5], ["As", "2g", 0, 0.5, 0.2714]], "relaxed_in": "r²SCAN+rVV10", "starting_structure": "a calculated one, made by putting other elements into a structure from the Materials Project or the Crystallography Open Database and relaxing it with the learned potential PET-OMat"}, "values": {"host_band_gap_eV": 1.53, "stable_charges": [0, -1], "transition_levels": [{"charges": "0/-1", "above_valence_band_eV": 0.55, "below_conduction_band_eV": 0.98}]}, "ground_state": {"method": "r²SCAN+rVV10", "program": "our DFT code", "energy_above_hull_meV_per_atom": 12, "magnetic_order": "none"}, "notes_on_the_results": {"notes": ["As the Fermi level rises through the gap, the defect's charge goes from 0 to −1. (0/−1) lies 0.55 eV above the valence-band top and 0.98 eV below the conduction-band bottom. No positive state was found to be stable in the gap (though the crossing (+1/0) lies only 0.27 eV inside the valence band).", "Counting from the valence-band top, the study from r²SCAN+rVV10's energies, in the same gap, has (0/−1) at 0.85 eV.", "At a charge of −1, with four unpaired electrons and 96% of the atoms' spin on one Fe, it has 4 As at 2.44 Å, where In had 4 As at 2.61 Å. At a charge of 0, with five unpaired electrons and 88% of the atoms' spin on one Fe, it has 4 As at 2.45 Å, where In had 4 As at 2.61 Å.", "The remaining notes are on the crystal's structure and ground state.", "Another structure of this formula, one from Alexandria in space group I-42d, lies 12 meV per atom below the crystal."]}, "run_times": {"this_property": ["Our DFT code, r²SCAN single point, 2 runs (4 atoms): 4 s (96 k-points) and 5 s (392 k-points) on 4 vCPUs (AMD EPYC).", "Our DFT code, r²SCAN single point with band energies, 3 runs (4 atoms): from 3 s (96 k-points, bands at 14 k-points) to 5 s (96 k-points, bands at 78 k-points) on 4 vCPUs (AMD EPYC), summing to 12 s.", "Our DFT code, HSE06 single point with band energies (4 atoms, 245 k-points, bands at 4 k-points): 38 s on 16 vCPUs (AMD EPYC).", "Our DFT code, r²SCAN DFPT Γ-point phonons, permittivity and Born charges with their ground state (4 atoms, 216 k-points, 1,000-point k-mesh for the density and further k-points of its own for the field's response): 79 s on 4 vCPUs (Intel Xeon 6975P-C).", "pydefect, finite-size charge corrections, 41 runs: 1 to 3 s each on 4 vCPUs (AMD EPYC), summing to 1.8 min.", "Its runs, timed or not, include those on the perfect crystal, and the semilocal search for the defect's structures."]}}